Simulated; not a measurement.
{"formula": "C10H8O8Zn", "space_group": "C2/c", "property": "Bader charges", "method": {"name": "r²SCAN+rVV10, with Bader's analysis of the density", "program": "our DFT code", "known_error": "In our tests on over 100 crystals, our DFT code's and VASP's mean charges of an element differed by 0.01 e in the median, and by about 0.3 e at most, in perchlorates, where our DFT code's match a calculation with all the electrons."}, "notes": ["Sites are numbered by element in the order of the structure's list, and are given only where an element's atoms differ by 0.05 e or more.", "A Bader charge is not an oxidation state: in a salt it's usually smaller, and in an alloy it also counts how the atoms share the space.", "Our own script averages the atoms' charges, and gives any maximum of the density on a bond between two like atoms of a non-metal or metalloid to those atoms.", "The remaining notes are on the crystal's structure and ground state.", "The gap in r²SCAN+rVV10 is typically 20 to 30% too narrow, by our tests."], "structure": {"cell": {"a": 15.095, "b": 5.841, "c": 11.788, "beta": 100.93}, "sites": [["Zn", "4e", 0, 0.1604, 0.25], ["H", "8f", 0.0134, 0.5138, 0.1192], ["H", "8f", 0.0382, 0.2925, 0.0562], ["H", "8f", 0.1314, 0.1011, 0.6041], ["H", "8f", 0.2207, 0.2785, 0.2], ["C", "8f", 0.0985, 0.187, 0.8671], ["C", "8f", 0.1736, 0.3469, 0.8874], ["C", "8f", 0.1978, 0.0431, 0.5962], ["C", "8f", 0.2444, 0.152, 0.1464], ["C", "8f", 0.2453, 0.3504, 0.4654], ["O", "8f", 0.0274, 0.2272, 0.9063], ["O", "8f", 0.04, 0.3581, 0.1335], ["O", "8f", 0.109, 0.0099, 0.8083], ["O", "8f", 0.1666, 0.4668, 0.4558]], "relaxed_in": "r²SCAN+rVV10", "starting_structure": "a measured one from the Crystallography Open Database"}, "values": {"mean_charges_e": {"Zn": 1.39, "H": 0.39, "C": 0.53, "O": -1.23}, "charges_of_unlike_sites_e": {"H1": 0.65, "H2": 0.64, "H3": 0.13, "H4": 0.13, "C1": 1.71, "C2": 0.42, "C3": 0.01, "C4": 0.02, "C5": 0.5, "O1": -1.28, "O2": -1.26, "O3": -1.24, "O4": -1.14}, "mean_basin_volumes_Å3": {"Zn": 10.9, "H": 3.7, "C": 8.7, "O": 15.8}}, "ground_state": {"method": "r²SCAN+rVV10", "program": "our DFT code", "energy_above_hull_meV_per_atom": 200, "magnetic_order": "none"}, "run_times": {"this_property": ["Our DFT code, r²SCAN+rVV10 single point with Bader charges (54 atoms, 108 k-points): 46 s on 16 vCPUs (AMD EPYC)."]}}